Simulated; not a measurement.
{"formula": "Nb4InC2Sb", "space_group": "P-6m2", "property": "Mössbauer parameters", "of": {"nucleus": "121Sb"}, "method": {"name": "r²SCAN", "program": "dft", "known_error": "In our tests its isomer shifts missed 16 measured ones by 0.5 mm/s on average, and its quadrupole couplings missed 83 measured ones of various elements, three of them Sb's, by 10% in the median."}, "notes": ["The parameters are for atoms at rest. Velocities are for the γ ray of 37.13 keV. The coupling is eQVzz, for the ground level's tabulated quadrupole moment Q of −543 mb (Stone, IAEA, INDC(NDS)-0833, 2021).", "The isomer shift is against InSb, from the density at the nucleus by a straight line that is fitted to the measured shifts of 16 sites. In our tests that line put InSb itself at +0.47 mm/s, and not at zero. How well it ranks similar crystals hasn't been tested.", "Spin–orbit coupling is left out, which can move the gradients at and beside In and Sb. In our tests it moved some heavy elements' by next to nothing, and Bi's in Bi₂Se₃ by over half."], "values": {"sites": {"Sb": {"isomer_shift_mm_per_s": 0.66, "quadrupole_coupling_mm_per_s": 7.02, "Vzz_1e21_V_per_m2": -16.0, "asymmetry": 0, "Vzz_axis": "along c"}}}, "structure": {"cell": {"a": 3.274, "c": 13.698}, "sites": [["Nb", "2g", 0, 0, 0.3403], ["Nb", "2h", "1/3", "2/3", 0.1733], ["In", "1a", 0, 0, 0], ["C", "2i", "2/3", "1/3", 0.2557], ["Sb", "1d", "1/3", "2/3", 0.5]], "relaxed_in": "r²SCAN", "starting_structure": "a calculated one from the Open Quantum Materials Database"}, "ground_state": {"method": "r²SCAN", "program": "dft", "energy_above_hull_meV_per_atom": 48, "magnetic_order": "none"}, "notes_on_the_results": {"notes": ["By Löwdin's projections, Sb's valence shell holds 1.52 s and 3.46 p electrons, of which the p orbital along the axis of Vzz holds 1.27 electrons, and the two across it 1.09 each on average. These counts move charge from anions to cations, so they compare only between sites with like neighbours, and to about 0.03 electron. In our tests an imbalance of under 0.2 electron followed the gradient poorly. In a few test crystals an s electron was worth about −19 mm/s of shift, and a p electron +1."]}, "run_times": {"this_property": ["r²SCAN single point with electric field gradients (8 atoms, 3,750 k-points): 16 s on 16 vCPUs (AMD EPYC).", "r²SCAN single point with electric field gradients (8 atoms, 1,805 k-points): 25 s on 4 vCPUs (AMD EPYC).", "r²SCAN single point (8 atoms, 900 k-points): 20 s on 4 vCPUs (AMD EPYC).", "Together these used 7.3 vCPU-minutes."]}}